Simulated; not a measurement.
{"formula": "Ca3(SO4)3·2H2O", "space_group": "C2", "property": "effective masses", "method": {"name": "r²SCAN without spin–orbit coupling or phonons, as the bare bands' conductivity masses, averaged over each edge's carriers at 300 K", "program": "The DFT code and BoltzTraP2 26.3.1", "known_error": "We have no test on bands as narrow as its holes', whose masses depend strongly on the functional, and whose real carriers often hop as small polarons, while in our tests the electrons' masses of 12 semiconductors were 8% off HSE06's."}, "notes": ["A carrier's mass is the harmonic mean over directions.", "The distance to the next band is the least at one k-point, among the states within 0.1 eV of the edge.", "The remaining notes are on the crystal's structure and ground state.", "The gap in r²SCAN is typically 20 to 30% too narrow, by our tests."], "values": {"electron_mass_mₑ": 0.57, "electron_masses_by_direction_mₑ": {"along c": 0.55, "along b": 0.58, "along a": 0.59}, "electron_density_of_states_mass_mₑ": 0.56, "effective_density_of_conduction_states_at_300_K_per_cm3": 1.1e+19, "conduction_bottom_at": "Γ", "distance_to_the_next_conduction_band_eV": 0.96, "hole_mass_mₑ": 13, "hole_masses_by_direction_mₑ": {"at 12° from c": 7.8, "at 12° from the normal to the bc plane": 18, "along b": 22}, "hole_density_of_states_mass_mₑ": 12, "effective_density_of_valence_states_at_300_K_per_cm3": 1e+21, "valence_top_at": "Γ", "distance_to_the_next_valence_band_eV": 0.01}, "structure": {"cell": {"a": 11.903, "b": 6.993, "c": 6.344, "beta": 90.98}, "sites": [["Ca", "2a", 0, 0, 0], ["Ca", "4c", 0.2181, 0.6662, 0.3273], ["H", "4c", 0.008, 0.3829, 0.324], ["H", "4c", 0.0127, 0.5591, 0.8133], ["S", "2b", 0, 0.011, 0.5], ["S", "4c", 0.2234, 0.6744, 0.826], ["O", "4c", 0.0465, 0.4873, 0.2567], ["O", "4c", 0.0642, 0.8922, 0.352], ["O", "4c", 0.0745, 0.1334, 0.6327], ["O", "4c", 0.1244, 0.7289, 0.9535], ["O", "4c", 0.1822, 0.1472, 0.0216], ["O", "4c", 0.2006, 0.4985, 0.7049], ["O", "4c", 0.2468, 0.8262, 0.6714]], "relaxed_in": "r²SCAN", "starting_structure": "a calculated one from the Open Quantum Materials Database"}, "ground_state": {"method": "r²SCAN", "program": "dft", "energy_above_hull_meV_per_atom": 17, "magnetic_order": "none"}, "run_times": {"this_property": ["r²SCAN single point with band energies, 5 runs (24 atoms, 36 k-points): from 7 s (bands at 60 k-points) to 65 s (bands at 320 k-points) on 16 vCPUs, summing to 3.3 min.", "BoltzTraP2, band interpolation and Boltzmann transport (24 atoms, 8 bands, 396 irreducible k-points): 8 s on 4 vCPUs (AMD EPYC).", "Together these used 53 vCPU-minutes."]}}